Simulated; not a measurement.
{"formula": "Na2Ga2Te3S", "space_group": "C2", "property": "orbital make-up of the electronic states", "method": {"name": "r²SCAN+rVV10, with Löwdin's projections of the states", "program": "our DFT code", "known_error": "In our tests on 61 crystals, our DFT code and VASP agreed within 0.05 eV on a centre and 1 point on a share nine times in ten, but another choice of orbitals often changes a share by 10 to 60% of itself, and typically moves a centre by 0.1 eV, or by 0.3 for an early metal's d and 0.7 for a metal's p."}, "notes": ["Our DFT code projects the states on free atoms' orbitals, made orthogonal by Löwdin's method, and our own script averages over energy, so counts and shares are approximate.", "A shell's centre is the mean energy of the middle 80% of its filled states, over all its element's atoms, and its marks are the means around their 10% and 90% points. Its count includes its share of the bonds, so a formally empty shell has one too.", "Energies are from the valence-band top, and states are counted down to −17 eV. A shell may have gaps between its marks, so its centre is a mean and needn't be a level. Weight in a distant band can pull a mark far out, and the centre too.", "The shares of the highest filled and the lowest empty state are means over any states that are degenerate with them. Those within 0.3 eV can differ, since a flatter band nearby can outweigh that state.", "The rest of the states lies in shells that aren't named, such as most elements' outer s, or in no orbital, as between the atoms. Most metals' empty p shells aren't projected on, so their neighbours' counts and shares take in part of that weight.", "These states are calculated without spin–orbit coupling, which would split Te 5p.", "The remaining notes are on the crystal's structure and ground state.", "The gap in r²SCAN+rVV10 is typically 20 to 30% too narrow, by our tests.", "With spin–orbit coupling a gap in r²SCAN+rVV10 is usually too narrow, so it needn't be nearer the real one than the gap without."], "values": {"filled_shells": {"Ga 4s": {"electrons_per_atom": 1.1, "centre_eV": -6.93, "lower_mark_eV": -12.0, "upper_mark_eV": -4.1}, "Ga 4p": {"electrons_per_atom": 1.9, "centre_eV": null, "lower_mark_eV": null, "upper_mark_eV": -1.4}, "Te 5s": {"electrons_per_atom": 1.7, "centre_eV": -10.43, "lower_mark_eV": -11.2, "upper_mark_eV": -6.9}, "Te 5p": {"electrons_per_atom": 4.5, "centre_eV": -1.67, "lower_mark_eV": -4.3, "upper_mark_eV": -0.5}, "S 3p": {"electrons_per_atom": 4.8, "centre_eV": -2.58, "lower_mark_eV": -5.5, "upper_mark_eV": -1.0}}, "shares_within_0.3_eV_of_the_valence_band_top_percent": {"Te 5p": 85, "S 3p": 8, "Ga 4p": 4, "Te 5s": 1, "the rest": 2}, "shares_within_0.3_eV_of_the_conduction_band_bottom_percent": {"Te 5p": 34, "Ga 4s": 32, "Ga 4p": 6, "Te 5s": 5, "S 3p": 5, "the rest": 17}, "shares_of_the_highest_filled_state_percent": {"Te 5p": 81, "S 3p": 16, "Ga 4p": 1, "the rest": 2}, "shares_of_the_lowest_empty_state_percent": {"Ga 4s": 23, "Te 5s": 19, "Te 5p": 16, "S 3p": 4, "Ga 4p": 1, "the rest": 37}}, "structure": {"cell": {"a": 11.652, "b": 7.056, "c": 6.863, "beta": 122.41}, "sites": [["Na", "4c", 0.0916, 0, 0.8265], ["Ga", "4c", 0.1191, 0.5422, 0.384], ["Te", "2a", 0, 0.3455, 0], ["Te", "4c", 0.2484, 0.2881, 0.7056], ["S", "2b", 0, 0.7151, 0.5]], "relaxed_in": "r²SCAN+rVV10", "starting_structure": "a calculated one from the Open Quantum Materials Database"}, "ground_state": {"method": "r²SCAN+rVV10", "program": "our DFT code", "energy_above_hull_meV_per_atom": 22, "magnetic_order": "none"}, "notes_on_the_results": {"notes": ["Part of Ga 4p lies far down, among the s bands, which pull its lower mark down to −11.3 eV, and can pull its centre too, which comes out at −4.71 eV, so neither is given as a value."]}, "run_times": {"this_property": ["Our DFT code, r²SCAN+rVV10 single point with density of states (8 atoms, 5×5×5 k-mesh, 10×10×10 k-mesh for the density of states): 2.1 min on 16 vCPUs (Intel Xeon)."]}}